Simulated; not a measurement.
{"formula": "Rb3LaCe2S6", "space_group": "C2/m", "property": "electric field gradients and quadrupole couplings", "method": {"name": "r²SCAN+rVV10", "program": "dft", "known_error": "In our tests on 74 crystals, none a known magnet or with a U, 83 quadrupole couplings lay typically 10% from the measured ones, but small ones can be far off, and in four salts with nearly degenerate d orbitals Fe's Mössbauer splittings were mostly 1.6 to 3 times too large."}, "notes": ["The gradients are for atoms at rest. Vzz is the tensor's principal value of largest size. A coupling is the size of eQVzz/h, for the isotope's tabulated quadrupole moment Q (Stone, IAEA, INDC(NDS)-0833, 2021). A site's number counts its element's sites in the structure's order.", "Spin–orbit coupling is left out, which can move the gradients at and beside Ce. In our tests it moved some heavy elements' by next to nothing, and Bi's in Bi₂Se₃ by over half.", "The gradients are those of the magnetic state, whose order, uneven filling of the orbitals or slight distortion can give a site a gradient or an asymmetry that the structure's symmetry forbids. Where it makes a site's atoms differ, the largest is given. An NQR line leaves out the hyperfine field of that order, which would split it.", "The remaining notes are on the crystal's structure and ground state.", "r²SCAN leaves the 4f electron of trivalent Ce at the Fermi level, which can make an insulator a metal. A partly filled 4f shell has several states in r²SCAN, and a calculation can end in one that is up to 0.1 eV per atom above the lowest.", "r²SCAN+rVV10 can choose the wrong magnetic order, or give one to a crystal that really has none."], "caution": "The crystal's structure or ground state is in some doubt; see the notes after the results.", "structure": {"cell": {"a": 7.379, "b": 12.782, "c": 7.983, "beta": 107.95}, "sites": [["Rb", "2a", 0, 0, 0], ["Rb", "4g", 0, 0.3335, 0], ["La", "2d", 0, 0.5, 0.5], ["Ce", "4h", 0, 0.1666, 0.5], ["S", "4i", 0.2306, 0, 0.6999], ["S", "8j", 0.2347, 0.3319, 0.6998]], "relaxed_in": "r²SCAN+rVV10", "starting_structure": "a calculated one from the Alexandria database"}, "values": {"sites": {"Rb1": {"Vzz_1e21_V_per_m2": -4.9, "asymmetry": 0.0, "isotope": "87Rb", "quadrupole_coupling_size_MHz": 15.8, "highest_NQR_line_MHz": 7.91}, "Rb2": {"Vzz_1e21_V_per_m2": -4.89, "asymmetry": 0.0, "isotope": "87Rb", "quadrupole_coupling_size_MHz": 15.8, "highest_NQR_line_MHz": 7.9}, "La": {"Vzz_1e21_V_per_m2": 6.66, "asymmetry": 0.0, "Vzz_axis": "at 59° to its shortest bond (to S)", "isotope": "139La", "quadrupole_coupling_size_MHz": 33.2, "highest_NQR_line_MHz": 7.11}, "Ce": {"Vzz_1e21_V_per_m2": null}, "S1": {"Vzz_1e21_V_per_m2": 0.35, "asymmetry": 0.46, "isotope": "33S", "quadrupole_coupling_size_MHz": 0.581, "highest_NQR_line_MHz": 0.301}, "S2": {"Vzz_1e21_V_per_m2": 0.33, "asymmetry": 0.5, "isotope": "33S", "quadrupole_coupling_size_MHz": 0.556, "highest_NQR_line_MHz": 0.289}}}, "ground_state": {"method": "r²SCAN+rVV10", "program": "dft", "energy_above_hull_meV_per_atom": 0, "magnetic_order": "ferromagnetic", "kind_of_order_is_decided_in_this_method": false}, "notes_on_the_results": {"notes": ["In 10²¹ V/m², Vzz comes out as +5.03 (asymmetry 0.01) at Ce. That isn't given as a value, since the f shell may be partly filled, and this calculation can't be relied on for which of its orbitals are filled.", "The remaining notes are on the crystal's structure and ground state.", "The magnetic order is undecided, since the lowest states are too close to rank with confidence.", "The gap depends on the order: in r²SCAN+rVV10 and on the same k-points, another state, with opposed spins and no net moment, has a gap that is 0.09 eV wider.", "Beside the open 4f shell of trivalent Ce, the gap in r²SCAN+rVV10 usually opens at the 4f levels, and one of this size was typically a third of HSE06's in our tests."]}, "run_times": {"this_property": ["r²SCAN+rVV10 single point with electric field gradients (12 atoms, 108 k-points, spin-polarised): 93 s on 16 vCPUs (Intel Xeon)."]}}